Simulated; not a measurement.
{"formula": "Er2ReB6", "space_group": "Pbam", "property": "surface energy and work function", "of": {"face": "(0 1 0)", "terminations": ["B, with ErB at 0.19 Å beneath it as cut", "B, with B at 0.64 Å beneath it as cut"]}, "method": {"name": "r²SCAN on a slab", "program": "our DFT code", "known_error": "In our r²SCAN tests, work functions were 0.2 eV too low on average and up to 0.7 (37 faces of 16 crystals), and five elements' mean surface energies within 21% of measurement; compounds' are untested."}, "notes": ["The surface stress is rough: in our test on one face of a metal, it went from 0.8 to 1.9 N/m with the mesh and the thickness.", "The cut breaks 42.2 Er–B (2.60 to 2.81 Å), 9.0 B–B (1.81 to 1.86 Å), 9.0 Er–Er (3.16 to 3.47 Å) and 6.0 Er–Re (3.06 Å) bonds per nm², for the two new faces together.", "The slab's two sides differ, so its energy and stress are their means, and any pair of numbers is in the order of the terminations.", "The slab is bare and stoichiometric. A learned potential (PET-OMat) chose its cut and starting positions, from which r²SCAN relaxed it, with its middle held. A reconstruction may have been missed, and no other thickness was tried.", "The values leave out spin–orbit coupling.", "The remaining notes are on the crystal's structure and ground state.", "Er is calculated as trivalent, with its 4f electrons held in the core, so their moment and levels are left out. Its PAW file is pslibrary's, regenerated with an added f projector that was set by agreement with VASP.", "The ground state's values with spin–orbit coupling are our DFT code's without it, plus the changes that VASP finds in r²SCAN, since our DFT code can't add it with our PAW files that hold 4f electrons in the core."], "structure": {"cell": {"a": 9.108, "b": 11.468, "c": 3.646}, "sites": [["Er", "4g", 0.0573, 0.1302, 0], ["Er", "4g", 0.1766, 0.414, 0], ["Re", "4g", 0.1384, 0.6793, 0], ["B", "4h", 0.0183, 0.2882, 0.5], ["B", "4h", 0.0531, 0.5669, 0.5], ["B", "4h", 0.0999, 0.9721, 0.5], ["B", "4h", 0.1306, 0.8148, 0.5], ["B", "4h", 0.208, 0.2351, 0.5], ["B", "4h", 0.2493, 0.5812, 0.5]], "relaxed_in": "r²SCAN", "starting_structure": "a calculated one from the Materials Project", "slab": {"atoms": 36, "thickness_A": 11.5, "surface_cell": {"a": 3.65, "b": 9.11, "gamma": 90.0}}}, "values": {"mean_surface_energy_J_per_m2": 2.71, "work_function_eV": [3.51, 4.74], "mean_tensile_surface_stress_averaged_over_directions_N_per_m": 0.9, "outer_atoms_move_out_from_slab_middle_A": [{"B": -0.14}, {"B": -0.3}]}, "ground_state": {"method": "r²SCAN", "program": "our DFT code", "energy_above_hull_meV_per_atom": 0, "magnetic_order_without_4f_moments": "none"}, "run_times": {"this_property": ["The learned potential PET-OMat, first guess at the structure, which DFT may not use (36 atoms): 12 s on 4 vCPUs (AMD EPYC).", "The learned potential PET-OMat, screening and relaxations of candidate slabs, 4 runs: from 48 s (at most 112 atoms, 1 face) to 6.8 min (at most 200 atoms, 8 faces) on 16 vCPUs, summing to 12 min.", "Our DFT code, r²SCAN relaxation in a fixed cell, 3 runs (cell with vacuum): from 58 s (36 atoms, 40 k-points, 7 steps) to 11 min (180 atoms, 8 k-points, 15 steps) on 16 vCPUs (Intel Xeon), summing to 15 min.", "Our DFT code, r²SCAN single point, 6 runs: from 79 s (36 atoms, 600 k-points) to 6.6 min (36 atoms, 522 k-points) on 16 vCPUs (Intel Xeon), summing to 19 min.", "Together these used 12 vCPU-hours.", "These runs were for 3 cuts of its faces together."]}}